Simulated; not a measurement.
{"material": "amorphous SiO₂/largely crystalline HfO₂ with an oxide layer of 75% V and 25% Y", "family": "dipole layers between amorphous silica and largely crystalline hafnia", "design": {"dopant": "V", "codopant": "Y", "share": 25}, "added_cations_1e14_per_cm2": {"V": 5.44, "Y": 1.81}, "method": "Learned potentials made this structure. NEP89 quenched the two films, and PET-MAD relaxed them, and then, with every mass set to 25 u, melted the middle of the stack at 5000 K, held it at 3200 K for 4.5 ps, cooled it to 1400 K in 9 ps and then to 100 K, and relaxed it. r²SCAN at 500 eV (PAW, Γ point, dipole correction) then relaxed it for up to 12 steps, towards 0.12 eV/Å. Atoms tagged 0 stayed where the potentials put them, and those tagged 2 moved as one body. The undoped stacks' and crystalline oxides' values were calculated beforehand in the DFT code, with the same PAW files. A threshold shift is the vacuum step of a blank, which is the same stack with a layer of HfO₂, less this stack's.", "check_against_measurements": "This method missed its check: for six elements, differences between mean shifts were 0.32 V off, where 0.25 was allowed and predicting no change gives 0.44. That supports a large change's direction, and not its size. The other quantities are unchecked. No measured shift was compared for V. Measured with Y alone, in other stacks: −0.14 V for 0.1 nm of its oxide, and −0.22 V for 0.7 nm (Zheng et al., IEEE Transactions on Electron Devices, 2022).", "limits": "There is no silicon channel, gate metal or fixed charge, and the layer was put at the interface by hand. The potentials have no explicit long-range electrostatics. PET-MAD's energies favour large dipoles more than r²SCAN's do, so it probably exaggerates differences between layers. The slab's free faces can set its gap. The melt's height is fixed by an assumed volume for each oxide, which the added thickness mostly repeats.", "note": "This is one small glass. Its step scatters from glass to glass by 0.6 to 1.2 V, depending on the layer, so only the mean of many is a prediction. A state's shares are as the DFT code divides it among the atoms, and another division would give other shares.", "zero_of_the_shifts": "The blank only adds HfO₂ to HfO₂, which should shift nothing, yet its vacuum step lies 0.26 ± 0.05 V from that of the stack with no layer, for an unknown cause. So the zero of these shifts is unsure by about that much, and those from the blank were mostly more negative than the measured ones.", "threshold_shift_of_all_cells_V": {"mean": -0.318, "standard_error": 0.074, "cells": 126, "mean_from_the_stack_with_no_layer": -0.05}, "r2SCAN": {"vacuum_step_hafnia_less_silica_eV": 1.399, "slab_gap_eV": 2.183, "highest_filled_state_shares": {"O": 0.95, "Si": 0.0, "Hf": 0.04, "V": 0.0, "Y": 0.0}, "lowest_empty_state_shares": {"O": 0.25, "Si": 0.0, "Hf": 0.03, "V": 0.71, "Y": 0.0}, "threshold_shift_V": -2.688, "largest_force_left_eV_per_angstrom": 0.094, "dopants": {"V": {"effective_coordination_number": 3.74, "oxygen_bond_angstrom": 1.717, "share_of_its_oxygens_on_Si": 0.13, "share_of_its_oxygens_on_Hf": 0.52}, "Y": {"effective_coordination_number": 6.21, "oxygen_bond_angstrom": 2.288, "share_of_its_oxygens_on_Si": 0.0, "share_of_its_oxygens_on_Hf": 0.73}}, "Si_O_Si_bridges": 46, "oxygens_on_one_Si": 3, "O_O_bonds": 0}, "structure_from_the_learned_potentials": {"cell_angstrom": [10.5, 10.5, 30.0], "elements": "O O O Si O Si Si Si Si O O O Si O O Si O O Si O Si O O Si O Si O Si O Si O O O O O Si O O Si O Si O O O O O O Si O O O O O O O Si O Si Si Si Si O Si O O O O O Si O O O O Hf O Hf Hf O O O O O O O O O Hf Hf O O O Hf O Hf O O O O Hf O Hf O O O Hf O Hf Hf O O O O Hf Hf Hf O Hf Hf O Hf O O O Hf Hf Hf O O O Hf O Hf O O O O O O O O Hf O O O O O V V O O Y O O V V O O O V O O O O O V O O Y O O", "tags": "10100111100101111100001100001000111111010101001000010001111010110101010022122122122221112121112222212211211121221221111211112212122111212111122211111111111111111111111111", "positions_angstrom": [[3.07, 5.575, 10.165], [8.64, 5.703, 7.649], [2.132, 9.774, 9.365], [5.654, 4.928, 6.839], [6.681, 10.021, 8.948], [5.912, 0.918, 9.243], [0.153, 3.309, 11.685], [4.29, 5.839, 11.289], [1.743, 4.88, 9.4], [6.353, 4.644, 8.286], [8.553, 8.902, 7.531], [1.346, 2.84, 12.611], [1.719, 0.686, 8.63], [6.875, 1.207, 13.158], [7.934, 6.169, 11.899], [10.05, 0.723, 10.562], [4.413, 0.709, 9.906], [0.124, 9.98, 11.492], [2.967, 1.622, 6.061], [2.766, 3.223, 5.75], [8.082, 9.222, 9.028], [2.188, 3.916, 8.119], [7.919, 7.769, 9.741], [1.625, 9.667, 11.103], [8.873, 7.211, 5.502], [7.969, 4.474, 8.496], [9.904, 9.843, 5.49], [2.728, 4.519, 6.703], [9.602, 4.317, 12.366], [0.227, 0.651, 6.031], [0.451, 7.987, 6.871], [4.494, 1.259, 5.567], [6.987, 3.663, 12.153], [9.049, 10.383, 9.649], [8.36, 4.44, 10.031], [2.907, 8.233, 9.495], [0.944, 1.339, 9.871], [4.714, 9.935, 12.237], [8.563, 2.838, 6.108], [2.519, 0.322, 11.741], [8.208, 5.837, 6.078], [6.707, 1.712, 10.433], [2.876, 1.287, 7.655], [4.71, 2.081, 12.082], [8.455, 3.114, 7.722], [5.592, 3.574, 5.974], [0.822, 4.047, 10.391], [9.53, 8.482, 6.317], [0.432, 0.506, 7.646], [6.58, 5.996, 6.031], [1.726, 0.815, 5.369], [4.062, 7.243, 12.135], [4.114, 5.325, 6.965], [0.811, 6.047, 8.658], [7.326, 1.817, 5.693], [7.045, 7.052, 10.916], [4.404, 8.495, 9.972], [4.078, 0.728, 11.515], [4.903, 8.5, 11.586], [1.43, 6.865, 7.406], [6.366, 2.188, 11.99], [1.761, 5.754, 6.254], [8.194, 4.604, 11.651], [9.609, 2.05, 11.319], [8.563, 4.352, 5.422], [3.002, 8.79, 16.967], [5.712, 1.647, 7.806], [5.726, 6.132, 10.503], [5.797, 2.002, 6.235], [6.48, 8.314, 11.733], [2.737, 7.598, 8.036], [9.898, 2.016, 5.727], [8.244, 3.062, 22.818], [9.717, 10.061, 24.202], [3.781, 10.004, 19.327], [9.719, 3.061, 24.203], [1.88, 8.311, 23.099], [6.827, 8.404, 21.055], [0.513, 4.809, 24.57], [2.993, 6.561, 22.815], [9.828, 8.841, 16.538], [5.714, 6.563, 22.621], [8.572, 1.312, 24.631], [3.321, 4.811, 24.629], [8.242, 6.564, 22.819], [2.793, 1.559, 14.618], [5.608, 2.965, 20.564], [0.174, 10.006, 20.534], [0.512, 8.312, 24.573], [7.205, 8.028, 17.268], [5.713, 10.061, 22.622], [5.42, 10.078, 20.553], [6.595, 2.529, 18.834], [0.164, 6.532, 20.455], [0.466, 3.06, 22.615], [5.761, 1.311, 24.578], [2.995, 3.061, 22.814], [8.572, 8.313, 24.631], [4.467, 3.06, 24.205], [4.356, 1.332, 20.854], [7.13, 1.312, 23.106], [3.32, 1.312, 24.628], [4.046, 6.91, 18.906], [1.227, 10.272, 18.707], [7.132, 4.812, 23.105], [1.601, 3.142, 19.007], [2.667, 8.369, 18.894], [7.968, 8.271, 19.382], [0.464, 10.06, 22.616], [4.352, 8.19, 20.965], [0.464, 6.562, 22.616], [8.573, 4.814, 24.63], [3.138, 0.074, 16.066], [7.128, 8.312, 23.108], [1.882, 4.809, 23.099], [1.603, 1.248, 20.95], [2.899, 4.946, 19.122], [2.919, 1.451, 19.372], [9.622, 4.835, 20.715], [4.464, 10.061, 24.206], [9.533, 8.262, 20.8], [9.6, 1.282, 20.61], [1.648, 4.865, 20.957], [8.159, 1.23, 19.165], [1.881, 1.312, 23.099], [9.718, 6.562, 24.202], [9.048, 6.546, 18.964], [5.762, 4.81, 24.575], [4.092, 3.175, 19.248], [4.465, 6.56, 24.205], [5.716, 3.06, 22.621], [8.004, 4.799, 19.16], [4.804, 6.3, 14.945], [9.116, 3.123, 18.985], [3.32, 8.311, 24.627], [1.594, 8.422, 20.797], [0.512, 1.312, 24.57], [6.908, 1.296, 21.0], [4.395, 5.234, 20.676], [6.748, 4.83, 17.54], [0.177, 3.122, 20.44], [2.992, 10.061, 22.815], [8.241, 10.062, 22.818], [5.76, 8.311, 24.58], [6.767, 10.069, 19.067], [9.279, 9.839, 18.948], [1.8, 2.92, 14.364], [4.318, 4.866, 14.259], [6.962, 4.522, 20.883], [1.964, 8.089, 10.875], [5.266, 3.11, 17.147], [6.604, 1.481, 15.977], [4.871, 10.28, 14.962], [8.248, 8.321, 15.925], [6.427, 0.432, 14.748], [0.523, 2.911, 15.281], [8.362, 6.984, 15.086], [4.376, 4.738, 12.426], [10.404, 10.353, 17.289], [2.652, 4.491, 14.626], [5.239, 3.668, 14.904], [1.483, 6.541, 18.888], [3.666, 1.382, 17.376], [9.29, 1.078, 17.239], [5.225, 6.772, 20.649], [6.445, 6.675, 19.391], [1.089, 0.236, 16.151], [5.399, 6.475, 17.166], [7.545, 9.614, 14.899], [3.879, 4.854, 17.349]]}, "structure_after_r2SCAN": {"cell_angstrom": [10.5, 10.5, 30.0], "elements": "O O O Si O Si Si Si Si O O O Si O O Si O O Si O Si O O Si O Si O Si O Si O O O O O Si O O Si O Si O O O O O O Si O O O O O O O Si O Si Si Si Si O Si O O O O O Si O O O O Hf O Hf Hf O O O O O O O O O Hf Hf O O O Hf O Hf O O O O Hf O Hf O O O Hf O Hf Hf O O O O Hf Hf Hf O Hf Hf O Hf O O O Hf Hf Hf O O O Hf O Hf O O O O O O O O Hf O O O O O V V O O Y O O V V O O O V O O O O O V O O Y O O", "tags": "10100111100101111100001100001000111111010101001000010001111010110101010022122122122221112121112222212211211121221221111211112212122111212111122211111111111111111111111111", "positions_angstrom": [[3.102, 5.568, 10.13], [8.64, 5.703, 7.649], [2.158, 9.782, 9.35], [5.654, 4.928, 6.839], [6.681, 10.021, 8.948], [5.938, 0.929, 9.244], [0.236, 3.286, 11.734], [4.335, 5.767, 11.266], [1.758, 4.879, 9.409], [6.353, 4.644, 8.286], [8.553, 8.902, 7.531], [1.399, 2.767, 12.657], [1.719, 0.686, 8.63], [7.225, 1.015, 12.877], [7.962, 6.157, 11.886], [10.062, 0.722, 10.583], [4.484, 0.688, 9.963], [0.165, 9.999, 11.509], [2.967, 1.622, 6.061], [2.766, 3.223, 5.75], [8.082, 9.222, 9.028], [2.188, 3.916, 8.119], [7.928, 7.772, 9.738], [1.668, 9.694, 11.128], [8.873, 7.211, 5.502], [7.969, 4.474, 8.496], [9.904, 9.843, 5.49], [2.728, 4.519, 6.703], [9.702, 4.35, 12.352], [0.227, 0.651, 6.031], [0.451, 7.987, 6.871], [4.494, 1.259, 5.567], [7.126, 3.609, 12.147], [9.066, 10.364, 9.666], [8.41, 4.455, 10.013], [2.927, 8.241, 9.496], [0.939, 1.34, 9.854], [4.626, 9.824, 12.288], [8.563, 2.838, 6.108], [2.554, 0.384, 11.695], [8.208, 5.837, 6.078], [6.793, 1.79, 10.319], [2.876, 1.287, 7.655], [4.921, 1.976, 12.131], [8.455, 3.114, 7.722], [5.592, 3.574, 5.974], [0.894, 4.021, 10.421], [9.53, 8.482, 6.317], [0.432, 0.506, 7.646], [6.58, 5.996, 6.031], [1.726, 0.815, 5.369], [4.078, 7.147, 12.124], [4.114, 5.325, 6.965], [0.811, 6.047, 8.658], [7.326, 1.817, 5.693], [7.063, 7.04, 10.915], [4.426, 8.464, 9.97], [4.15, 0.692, 11.586], [4.89, 8.427, 11.598], [1.43, 6.865, 7.406], [6.554, 2.12, 11.931], [1.761, 5.754, 6.254], [8.283, 4.603, 11.648], [9.653, 2.064, 11.333], [8.563, 4.352, 5.422], [3.745, 8.526, 16.736], [5.712, 1.647, 7.806], [5.76, 6.118, 10.474], [5.797, 2.002, 6.235], [6.475, 8.291, 11.731], [2.737, 7.598, 8.036], [9.898, 2.016, 5.727], [8.943, 2.781, 22.567], [10.416, 9.78, 23.951], [4.458, 9.715, 19.112], [10.418, 2.78, 23.951], [2.579, 8.03, 22.848], [7.508, 8.11, 20.792], [1.212, 4.528, 24.319], [3.692, 6.28, 22.564], [10.443, 8.486, 16.326], [6.413, 6.282, 22.37], [9.271, 1.031, 24.38], [4.02, 4.53, 24.378], [8.941, 6.283, 22.567], [3.229, 1.306, 14.352], [6.284, 2.72, 20.319], [0.853, 9.725, 20.299], [1.212, 8.031, 24.322], [7.833, 7.772, 16.95], [6.412, 9.78, 22.37], [6.109, 9.805, 20.313], [7.294, 2.302, 18.588], [0.834, 6.25, 20.211], [1.166, 2.779, 22.363], [6.46, 1.03, 24.326], [3.694, 2.78, 22.563], [9.272, 8.032, 24.38], [5.166, 2.779, 23.954], [5.052, 1.072, 20.593], [7.83, 1.031, 22.855], [4.019, 1.031, 24.377], [4.706, 6.616, 18.687], [1.884, 9.968, 18.438], [7.831, 4.531, 22.853], [2.289, 2.851, 18.761], [3.342, 8.08, 18.668], [8.649, 7.983, 19.13], [1.163, 9.779, 22.364], [5.05, 7.891, 20.737], [1.164, 6.281, 22.365], [9.273, 4.533, 24.379], [3.754, -0.213, 15.831], [7.828, 8.032, 22.857], [2.581, 4.528, 22.848], [2.283, 0.958, 20.683], [3.572, 4.669, 18.904], [3.612, 1.172, 19.138], [10.3, 4.552, 20.448], [5.163, 9.78, 23.954], [10.202, 7.975, 20.547], [10.278, 1.001, 20.372], [2.337, 4.58, 20.689], [8.831, 0.961, 18.951], [2.58, 1.031, 22.847], [10.417, 6.281, 23.951], [9.711, 6.26, 18.696], [6.461, 4.53, 24.324], [4.777, 2.908, 18.974], [5.164, 6.279, 23.954], [6.416, 2.779, 22.369], [8.682, 4.5, 18.894], [5.251, 6.045, 14.734], [9.818, 2.834, 18.722], [4.019, 8.03, 24.376], [2.277, 8.148, 20.539], [1.212, 1.031, 24.319], [7.594, 1.03, 20.734], [5.095, 4.933, 20.435], [7.392, 4.578, 17.262], [0.866, 2.836, 20.193], [3.691, 9.78, 22.564], [8.94, 9.781, 22.567], [6.46, 8.03, 24.329], [7.44, 9.796, 18.806], [9.951, 9.562, 18.709], [2.164, 2.643, 14.322], [4.641, 4.61, 14.181], [7.65, 4.272, 20.619], [2.003, 8.119, 10.884], [5.922, 2.87, 16.928], [7.288, 1.338, 15.697], [5.541, 10.065, 14.774], [8.877, 8.086, 15.628], [7.072, 0.234, 14.528], [1.039, 2.508, 15.411], [8.96, 6.797, 14.706], [4.452, 4.602, 12.321], [11.045, 10.015, 17.055], [2.988, 4.207, 14.626], [5.637, 3.388, 14.64], [2.156, 6.265, 18.646], [4.29, 1.096, 17.112], [9.951, 0.748, 16.972], [5.929, 6.485, 20.425], [7.11, 6.421, 19.111], [1.71, -0.195, 15.855], [6.036, 6.227, 16.949], [8.255, 9.475, 14.631], [4.525, 4.589, 17.07]]}, "run_times": ["melt and quench of 2 cells with the learned potential PET-MAD, 64 runs (170 atoms): 2,615 to 6,395 s each on 4 vCPUs (AMD EPYC, Intel Xeon).", "r²SCAN relaxation, 128 runs (170 atoms): 99 to 728 s each on 16 vCPUs (AMD EPYC, Intel Xeon).", "HSE06 single point, 4 runs (170 atoms): 606 to 1,028 s each on 16 vCPUs (AMD EPYC, Intel Xeon)."]}